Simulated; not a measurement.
{"formula": "Pt5InAs", "space_group": "P4/mmm", "property": "Seebeck coefficient against doping and temperature", "of": {"carriers": "holes"}, "method": {"name": "Boltzmann equation at a constant relaxation time, on HSE06's bands with spin–orbit coupling, as our own script fitted them to its levels and r²SCAN's", "program": "The DFT code and BoltzTraP2 26.3.1", "known_error": "In our tests on five undoped semimetals at 300 K, it had the wrong sign in two, and missed the measured coefficients by 8 to 79 μV/K, while it gave another, Fe₂VAl, a false gap of about 1 eV. In later tests with the DFT code on ScAs and WSi₂, whose bands overlap by over 1 eV, it had the right signs, and missed their small coefficients by up to 7 μV/K. Our only test on a doped crystal whose bands overlap by over 0.1 eV in r²SCAN was Cu₃SbSe₄, which is really a semiconductor, and there it missed measured coefficients by up to 370 μV/K."}, "notes": ["Each mass is that of one parabolic band with as many holes and the same conductivity or Seebeck coefficient. Those are of the holes alone, and count the undoped crystal's own among them.", "The values without an axis are for grains of all orientations side by side.", "While one sign of carrier conducts, the coefficient depends on how the relaxation time changes with energy, and not on its length. The second set of values has scattering in proportion to the density of states, which in doped crystals missed measurements by more, nearly always falling short, and sometimes had the wrong sign. Among undoped semimetals it had the measured sign in CoSi, NbP, NbAs, TaAs and ScAs, but on r²SCAN's bands not in Fe₂VAl.", "Doping only moves the Fermi level in the static crystal's bands, which is crude at 10²¹ per cm³. Phonon drag and polarons are left out, and whether the crystal can be so doped or so heated isn't calculated."], "caution": "Some of these results are doubtful; see the notes after them.", "structure": {"cell": {"a": 4.021, "c": 7.105}, "sites": [["Pt", "1a", 0, 0, 0], ["Pt", "4i", 0, 0.5, 0.2858], ["In", "1c", 0.5, 0.5, 0], ["As", "1b", 0, 0, 0.5]], "relaxed_in": "r²SCAN", "starting_structure": "a calculated one from the Materials Project"}, "values": {"net_doping_per_cm3": [1e+18, 1e+19, 1e+20, 1e+21], "seebeck_coefficient_microvolt_per_K": {"300 K": [-2, -2, -2, 3], "600 K": [-4, -3, -3, 5], "900 K": [-5, -5, -4, 6]}, "seebeck_coefficient_with_scattering_by_density_of_states_microvolt_per_K": {"300 K": [14, 14, 12, -18], "600 K": [19, 19, 16, -20], "900 K": [18, 18, 15, -17]}, "seebeck_coefficient_by_axis_microvolt_per_K": {"a": {"300 K": [-3, -3, -2, 6], "600 K": [-4, -4, -3, 11], "900 K": [-5, -4, -3, 15]}, "c": {"300 K": [-1, -1, -1, -2], "600 K": [-3, -3, -3, -3], "900 K": [-7, -7, -6, -5]}}, "conductivity_over_relaxation_time_1e18_per_ohm_m_s": {"300 K": [200, 200, 190, 200], "600 K": [200, 200, 200, 200], "900 K": [200, 200, 200, 200]}, "conductivity_over_relaxation_time_by_axis_1e18_per_ohm_m_s": {"a": {"300 K": [160, 160, 160, 170], "600 K": [160, 160, 160, 170], "900 K": [170, 170, 170, 170]}, "c": {"300 K": [260, 260, 260, 260], "600 K": [260, 260, 260, 260], "900 K": [270, 260, 260, 260]}}, "undoped_seebeck_coefficient_microvolt_per_K": {"300 K": -2, "600 K": -4, "900 K": -6}, "undoped_seebeck_coefficient_with_scattering_by_density_of_states_microvolt_per_K": {"300 K": 14, "600 K": 19, "900 K": 18}, "undoped_seebeck_coefficient_by_axis_microvolt_per_K": {"a": {"300 K": -3, "600 K": -4, "900 K": -5}, "c": {"300 K": -1, "600 K": -3, "900 K": -7}}, "undoped_conductivity_over_relaxation_time_1e18_per_ohm_m_s": {"300 K": 200, "600 K": 200, "900 K": 200}, "undoped_conductivity_over_relaxation_time_by_axis_1e18_per_ohm_m_s": {"a": {"300 K": 160, "600 K": 160, "900 K": 170}, "c": {"300 K": 260, "600 K": 260, "900 K": 270}}, "undoped_carriers_of_each_sign_per_cm3": {"300 K": 1.2e+21, "600 K": 1.2e+21, "900 K": 1.3e+21}, "fermi_level_below_the_valence_band_top_eV": {"300 K": [0.65, 0.65, 0.66, 0.84], "600 K": [0.65, 0.65, 0.67, 0.83], "900 K": [0.66, 0.66, 0.68, 0.83]}, "conductivity_mass_in_electron_masses": {"300 K": [0.27, 0.27, 0.27, 0.32], "600 K": [0.28, 0.28, 0.28, 0.32], "900 K": [0.29, 0.29, 0.29, 0.33]}, "seebeck_mass_in_electron_masses": {"300 K": [0.27, 0.27, 0.25, 0.37], "600 K": [0.29, 0.29, 0.29, 0.4], "900 K": [0.33, 0.33, 0.33, 0.42]}, "highest_power_factor_over_relaxation_time_1e10_W_per_m_K2_s": {"300 K": 0.13, "600 K": 0.49, "900 K": 0.79}, "doping_at_that_power_factor_per_cm3": {"300 K": 1e+21, "600 K": 1e+21, "900 K": 1e+21}, "seebeck_coefficient_at_that_power_factor_microvolt_per_K": {"300 K": 3, "600 K": 5, "900 K": 6}, "overlap_of_these_bands_eV": 1.4}, "ground_state": {"method": "r²SCAN", "program": "dft", "energy_above_hull_meV_per_atom": 0, "magnetic_order": "none"}, "notes_on_the_results": {"notes": ["The bands are r²SCAN's, corrected by a fit to HSE06's own levels at 54 k-points. Near the edges the fit misses a point that is left out of it by about 8 meV, on average.", "The bands have an overlap of 1.40 eV, against an overlap of 1.10 eV in r²SCAN with spin–orbit coupling. A narrow gap or an overlap can change much with the method, and these results with it. HSE06 was made self-consistent on a thin k-mesh, which can widen a narrow gap by about 0.05 eV.", "Within 0.3 eV of their top, the valence bands have maxima at a point near k = (0.04, 0.04, 0.32) (8 valleys). Here k is in the reciprocal axes of the conventional cell. Valleys with a barrier of under 15 meV between them count as one.", "BoltzTraP2 interpolated the bands from 814 k-points that symmetry leaves distinct, and misses further points in and around the overlap by about 7 meV.", "If the real crystal has a gap, even HSE06 may leave it too narrow or closed, since the structure was relaxed without one, which can move the bonds that set it.", "The undoped crystal's own electrons and holes change the coefficient by 10 μV/K or more up to 10²⁰ per cm³ at 300 K, up to 10²¹ at 600 K and up to 10²¹ at 900 K, and the second set's often at heavier doping and lower temperature too. Those values, of which some even have their sign reversed, hang on the overlap, and on giving electrons and holes the same relaxation time.", "The undoped values hang on the overlap, and the coefficient above all on the assumption that electrons and holes have the same relaxation time. At 300, 600 and 900 K the two sets disagree even in its sign, so the bands alone don't settle it.", "The highest power factor is sought among the dopings of 10¹⁷ to 10²¹ per cm³ that give the coefficient the carriers' own sign, and leave the Fermi level within 0.5 eV of the overlap. At 300, 600 and 900 K it is still rising at one of those limits. At 300, 600 and 900 K its coefficient is under 100 μV/K in size, so the carriers' own conduction of heat would leave a poor thermoelectric."]}, "run_times": {"this_property": ["r²SCAN+SOC single point with band energies, 13 runs (7 atoms, 400 k-points): from 11 s (bands at 10 k-points) to 26 s (bands at 90 k-points) on 16 vCPUs (AMD EPYC), summing to 4.0 min.", "Gaussian-process model of a hybrid's correction to the bands, 4 runs: 2 s each on 4 vCPUs (AMD EPYC), summing to 8 s.", "HSE06+SOC single point with band energies, 3 runs (7 atoms, 32 k-points, light settings): from 3.8 min (bands at 13 k-points) to 5.0 min (bands at 18 k-points) on 16 vCPUs (AMD EPYC), summing to 13 min.", "BoltzTraP2, band interpolation and Boltzmann transport (7 atoms, 12 bands, 814 irreducible k-points): 32 s on 4 vCPUs (AMD EPYC).", "BoltzTraP2, band interpolation and search for valleys (7 atoms, 12 bands, 814 irreducible k-points): 25 s on 4 vCPUs (AMD EPYC).", "Together these used 4.5 vCPU-hours."]}}